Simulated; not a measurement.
{"title": "B₂H₆(g) → BH₃* + BH₃(g), at two neighbouring top atoms (bare Si and bare Si) on otherwise H-covered Si(111)", "sort": "dissociative adsorption", "process": "epitaxy on Si from the vapour, or its doping, pretreatment or contamination", "equation": "B₂H₆(g) → BH₃* + BH₃(g)", "surface": "H-covered Si(111): unreconstructed. Each dangling bond bears H, except at the reacting site. The site is two neighbouring top atoms (Si and Si), which are bare. What it costs to uncover a site isn't counted. In the equation, * marks a group on the surface.", "molecules": ["diborane"], "series": [{"series": "dissociative adsorption, as the face changes (reaction: B₂H₆(g) → BH₃* + BH₃(g); crystal: Si; cover of the other sites: H)", "what_changes": "the face", "here": "(111), at two neighbouring top atoms (bare Si and bare Si)"}, {"series": "dissociative adsorption, as the reaction changes (crystal: Si; face: (111); cover of the other sites: H; at two neighbouring top atoms (bare Si and bare Si))", "what_changes": "the reaction", "here": "B₂H₆(g) → BH₃* + BH₃(g)"}], "method": {"slab": "The slab has 8 atomic layers, and was built at the bulk's r²SCAN+rVV10 lattice constants. Its lowest two layers are held, as is the underside's ending of H. The top's reconstruction and cover were chosen, and weren't tested against others. For this record DFT relaxed all but the 27 held atoms of the slab's 88 (Si₇₂H₁₆), in a periodic cell of 11.53 by 11.53 Å at 120° (1.15 nm²) that is 30 Å high.", "dft": "Plane-wave PAW DFT in our DFT code, with a cutoff of 510 eV (around which the plane waves fade out), a 2×2 mesh of k-points shifted from Γ by 0.5 and 0.5 of a step, Gaussian smearing of 0.02 eV and a dipole correction. Each gas is one molecule in a box, at the same cutoff. Structures were converged on r²SCAN+rVV10's own forces, to 0.03 eV/Å unless a doubt says otherwise, by our optimiser, in which a learned potential only chooses the next point. Each energy is then a single point with a search for lower electronic states, magnetic ones included. The values in HSE06-D3(BJ), rev-vdW-DF2 and RPBE are such single points on r²SCAN+rVV10's structures, and not those methods' own minima or saddles. RPBE has no dispersion term, so can put a state that dispersion binds, as it does a large adsorbed molecule, far too high.", "search": "Paths were searched with the potential PET-MAD (PET-MAD-S 1.6, learned from r²SCAN without spin), with D3(BJ) added. From 2 choices of reacting atoms it relaxed 112 poses with the bonds half made, tried to climb from 22 of them to saddles, and drove the bonds from 10 other starts, and found 8 paths, repeats included. 2 of the lowest paths were then tried in DFT. The record gives one that runs downhill from the gas if there is one, and otherwise the lowest, preferring those without side reactions. Each saddle has a negative curvature in DFT, and was followed down on both sides. A lower path, or another reaction altogether, may exist. Any barrier between the gas and the path's start wasn't searched for in DFT.", "zero_point_terms": "They are harmonic, from the vibrations of 12 atoms at and around the reacting bonds, with all the others held. Each is for r²SCAN+rVV10's own states, and needn't suit a method whose value is between others."}, "known_errors": ["This sort of step missed our check against measurements. Against 3 measured activation energies of hydrides' and HCl's sticking on Si(001) and Ge(001), with zero-point terms added and the lowest of our mechanisms for each, r²SCAN+rVV10 was off by 0.33 eV on average (98% of their mean size), and too low in each. On the same structures the error was 0.26 eV (77%) in HSE06-D3(BJ), 0.21 eV (62%) in rev-vdW-DF2, 0.19 eV (57%) in RPBE. An apparent activation energy of sticking is only a rough measure of the saddle's energy from the gas.", "In 94 random steps of this kind, a second search with two to four times the tries found a path more than 0.1 eV lower, or one with no barrier, in 6, where barriers averaged 1.0 eV. Six slower ones hadn't ended, and neither search can find a mechanism that wasn't among its routes.", "On our structures, mostly of non-metals, VASP's single points repeated 133 of r²SCAN+rVV10's barriers to 0.008 eV on average (1% of their mean size), and 159 reaction energies to 0.012 eV (1%). A finer k-mesh moved such values by under 0.01 eV on average (under 1%), and by 0.17 eV at most.", "Energies are electronic ones, extrapolated to no smearing, with no zero-point, thermal or entropy terms and no spin–orbit coupling. They hold for this slab and coverage, and the slab's size wasn't varied for this case."], "doubts": ["Some of these results are doubtful; see the notes after them."], "reacting_bonds": {"site_and_mechanism": "one BH₃ stays on a surface Si atom", "bonds_to_form": ["B89–Si5"], "bonds_to_break": ["B89–B90", "B89–H91", "B90–H92"]}, "outcome": "One saddle was found on the path. After that the atoms had to be dragged into the product's bonding, and fell out of it when they were let go, so the path's end is no minimum. The path's end lies 0.69 eV above the saddle, so the whole step needs more than its barrier. The path's largest rise is from the adsorbed complex to the products apart.", "values": [{"quantity": "barrier, for a part of the step", "definition": "The energy of the saddle less that of the adsorbed complex. The path itself starts 0.06 eV above the latter, and no barrier between those two was calculated.", "eV": {"r²SCAN+rVV10": 0.36, "HSE06-D3(BJ)": 0.45, "rev-vdW-DF2": 0.18, "RPBE": 0.22}, "agreement": "The slab's 3 methods with dispersion span 0.27 eV, or 75% of r²SCAN+rVV10's value.", "zero_point_term_to_add_eV": {"r²SCAN+rVV10": -0.1}}, {"quantity": "saddle's energy from the gas, for a part of the step", "definition": "The energy of the saddle less that of the reactants apart. It's negative where the saddle lies below the gas's level.", "eV": {"r²SCAN+rVV10": 0.09, "HSE06-D3(BJ)": 0.09, "rev-vdW-DF2": -0.17, "RPBE": 0.35}, "agreement": "The slab's 3 methods with dispersion disagree on the sign, and span 0.26 eV. RPBE, without dispersion, has the same sign as r²SCAN+rVV10.", "zero_point_term_to_add_eV": {"r²SCAN+rVV10": -0.1}}, {"quantity": "largest rise", "definition": "Each method's own largest rise from one state to a later one, between the reactants and the products, among the states that it calculated. In r²SCAN+rVV10 it's from the adsorbed complex to the products apart.", "eV": {"r²SCAN+rVV10": 1.15, "HSE06-D3(BJ)": 1.25, "rev-vdW-DF2": 0.93, "RPBE": 0.85}, "agreement": "The slab's 3 methods with dispersion span 0.32 eV, or 28% of r²SCAN+rVV10's value.", "zero_point_term_to_add_eV": {"r²SCAN+rVV10": -0.23}}, {"quantity": "adsorption energy", "definition": "The energy of the adsorbed complex less that of the reactants apart. It's negative where the gas binds, before it reacts. Only places near the reacting sites were searched.", "eV": {"r²SCAN+rVV10": -0.27, "HSE06-D3(BJ)": -0.37, "rev-vdW-DF2": -0.35, "RPBE": 0.13}, "agreement": "The slab's 3 methods with dispersion agree on the sign, and span 0.10 eV, or 37% of r²SCAN+rVV10's value. RPBE, without dispersion, has the opposite sign to r²SCAN+rVV10.", "zero_point_term_to_add_eV": {"r²SCAN+rVV10": 0.0}}, {"quantity": "reaction energy", "definition": "The energy of the products apart less that of the reactants apart. It's negative where the step releases energy. The surface after was relaxed from this path's end, and may not be in its lowest form.", "eV": {"r²SCAN+rVV10": 0.88, "HSE06-D3(BJ)": 0.88, "rev-vdW-DF2": 0.58, "RPBE": 0.85}, "agreement": "The slab's 3 methods with dispersion agree on the sign, and span 0.30 eV, or 34% of r²SCAN+rVV10's value. RPBE, without dispersion, has the same sign as r²SCAN+rVV10.", "zero_point_term_to_add_eV": {"r²SCAN+rVV10": -0.23}}], "notes": ["Where two minima follow each other on the path, the saddle between them wasn't located. They can differ in conformation or in bonding.", "A separate search over sites and conformers found no product of this equation alone that lies more than 0.05 eV below this path's.", "No rate is given, since the barrier or the vibrations that were calculated don't support one."], "states": {"about": "All of these are r²SCAN+rVV10's, unless a key names another method. An atom's number is its place in the cell, and a bonded neighbour is any atom within about 1.3 times the sum of the covalent radii, which at a saddle can be a mere contact. Energies count from the surface before the step, with any arriving gas far away. An imaginary wavenumber is from DFT's curvature along a direction that the optimiser's model gave, so its size is a lower limit. Stiff vibrations are the harmonic ones above 1300 cm⁻¹, of the atoms around the reacting bonds alone. Bader's charges are left out where their basins were doubtful, and on a slab with covalent bonds between like atoms, where their signs can mislead. Löwdin's are on another scale, and are too positive by the electrons that their orbitals miss, as their mean shows. Atoms' moments are Hirshfeld's. A slab's gap and edges are those of the whole thin slab at its k-points, surface states and underside included, so they aren't the material's own. Those points omit Γ, so they can overstate even the slab's gap, and serve only to compare states. Where a molecule has no bound empty level, its LUMO is a state of its box. The dipole is the whole cell's, and is positive where its positive end is on top.", "in_order": [{"state": "the surface before the step", "is": "a minimum", "bonded_neighbours_Å": {"Si5": "Si18 2.33, Si14 2.33, Si17 2.33"}, "loewdin_charges_e": {"Si5": 0.03, "mean of all atoms": 0.04}, "moments_muB": {"cell": 0.0, "Si1": -0.58, "Si5": 0.58}, "gap_eV": {"r²SCAN+rVV10": 1.05, "HSE06-D3(BJ)": 1.42}, "band_edges_from_the_vacuum_eV": {"r²SCAN+rVV10": {"highest_filled": -5.02, "lowest_empty": -3.98}, "HSE06-D3(BJ)": {"highest_filled": -5.24, "lowest_empty": -3.82}}, "dipole_e_Å": -0.02}, {"state": "the arriving gas", "is": "a molecule of B₂H₆", "lengths_Å": {"B89–B90": 1.75, "B89–H91": 1.31, "B90–H92": 1.31}, "stiff_vibrations_per_cm": [1711, 1884, 2027, 2189, 2600, 2614, 2691, 2706], "bonded_neighbours_Å": {"B89": "H93 1.19, H94 1.19, H92 1.31, H91 1.31, B90 1.75", "B90": "H96 1.19, H95 1.19, H91 1.31, H92 1.31, B89 1.75", "H91": "B90 1.31, B89 1.31", "H92": "B89 1.31, B90 1.31"}, "loewdin_charges_e": {"B89": -0.15, "B90": -0.15, "H91": 0.21, "H92": 0.21, "mean of all atoms": 0.05}, "homo_lumo_gap_eV": {"r²SCAN+rVV10": 6.54, "HSE06-D3(BJ)": 7.48}}, {"state": "the adsorbed complex", "is": "a minimum off the path, the lowest that was found with the gas whole, which may lie at another site", "energy_eV": -0.27, "lengths_Å": {"B89–B90": 1.77, "B89–H91": 1.32, "B90–H92": 1.32, "B90–Si1": 3.25, "B89–Si5": 3.29}, "stiff_vibrations_per_cm": [1652, 1802, 1986, 2143, 2577, 2592, 2669, 2685], "bonded_neighbours_Å": {"Si1": "Si10 2.32, Si14 2.32, Si13 2.33", "Si5": "Si18 2.32, Si14 2.32, Si17 2.33", "B89": "H94 1.19, H93 1.19, H92 1.32, H91 1.32, B90 1.77", "B90": "H96 1.19, H95 1.19, H92 1.32, H91 1.32, B89 1.77", "H91": "B89 1.32, B90 1.32", "H92": "B89 1.32, B90 1.32"}, "loewdin_charges_e": {"Si1": 0.05, "Si5": 0.04, "B89": -0.21, "B90": -0.21, "H91": 0.22, "H92": 0.17, "mean of all atoms": 0.04}, "moments_muB": {"cell": 0.0, "Si1": -0.49, "Si5": 0.49}, "gap_eV": {"r²SCAN+rVV10": 1.04, "HSE06-D3(BJ)": 1.39}, "dipole_e_Å": -0.05}, {"state": "the path's start", "is": "a minimum", "energy_eV": -0.21, "lengths_Å": {"B89–Si5": 3.24, "B89–B90": 1.76, "B89–H91": 1.33, "B90–H92": 1.32}}, {"state": "the saddle", "is": "a saddle", "energy_eV": 0.09, "lengths_Å": {"B89–Si5": 2.21, "B89–B90": 1.92, "B89–H91": 1.77, "B90–H92": 1.32}, "angles_deg": {"B90–B89–Si5": 128, "H91–B89–Si5": 161}, "imaginary_wavenumber_per_cm": 420, "stiff_vibrations_per_cm": [1814, 1973, 2243, 2403, 2532, 2593, 2612], "bonded_neighbours_Å": {"Si5": "B89 2.21, Si14 2.32, Si17 2.34, Si18 2.36", "B89": "H93 1.19, H94 1.23, H92 1.30, B90 1.92, Si5 2.21", "B90": "H95 1.20, H96 1.20, H91 1.22, H92 1.32, B89 1.92", "H91": "B90 1.22", "H92": "B89 1.30, B90 1.32"}, "loewdin_charges_e": {"Si5": 0.16, "B89": -0.32, "B90": -0.38, "H91": 0.15, "H92": 0.19, "mean of all atoms": 0.04}, "moments_muB": {"cell": 0.0, "Si1": -0.2}, "gap_eV": {"r²SCAN+rVV10": 0.53, "HSE06-D3(BJ)": 0.89}, "dipole_e_Å": -0.61}, {"state": "intermediate 1", "is": "a minimum", "energy_eV": -0.19, "lengths_Å": {"B89–Si5": 2.0, "B89–B90": 2.11, "B89–H91": 2.97, "B90–H92": 1.33}}, {"state": "the path's end", "is": "no minimum, but the point to which the atoms were dragged", "energy_eV": 0.78, "lengths_Å": {"B89–Si5": 2.03, "B89–B90": 3.94, "B89–H91": 4.48, "B90–H92": 2.88}}, {"state": "the surface after the step", "is": "a minimum", "lengths_Å": {"B89–Si5": 2.02}, "stiff_vibrations_per_cm": [2251, 2455, 2512], "bonded_neighbours_Å": {"Si5": "B89 2.02, Si14 2.34, Si17 2.35, Si18 2.36", "B89": "H92 1.21, H93 1.21, H94 1.24, Si5 2.02", "H92": "B89 1.21"}, "loewdin_charges_e": {"Si5": 0.25, "B89": -0.63, "H92": 0.05, "mean of all atoms": 0.04}, "gap_eV": {"r²SCAN+rVV10": 0.59, "HSE06-D3(BJ)": 0.98}, "band_edges_from_the_vacuum_eV": {"r²SCAN+rVV10": {"highest_filled": -5.84, "lowest_empty": -5.25}, "HSE06-D3(BJ)": {"highest_filled": -6.1, "lowest_empty": -5.11}}, "dipole_e_Å": -0.57}, {"state": "the leaving gas", "is": "a molecule of BH₃", "stiff_vibrations_per_cm": [2558, 2691, 2692], "bonded_neighbours_Å": {"B90": "H91 1.19, H95 1.19, H96 1.19", "H91": "B90 1.19"}, "loewdin_charges_e": {"B90": 0.02, "H91": 0.06, "mean of all atoms": 0.05}, "homo_lumo_gap_eV": {"r²SCAN+rVV10": 6.27, "HSE06-D3(BJ)": 7.17}}]}, "structures": {"about": "Positions in Å of the reacting groups and the atoms that hold them, with the vacuum along +z. The slab is periodic in its plane, so two bonded atoms may be printed a cell apart. The minima and saddles are r²SCAN+rVV10's.", "the path's start": "Si5 1.94 5.55 17.56; Si14 1.93 3.32 16.92; Si17 0.00 6.66 16.90; Si18 3.86 6.66 16.89; B89 1.09 5.04 20.64; B90 0.45 6.44 21.49; H91 0.54 5.18 21.84; H92 1.01 6.31 20.30; H93 2.23 4.73 20.80; H94 0.35 4.38 19.97; H95 1.18 7.08 22.17; H96 -0.69 6.72 21.34", "the saddle": "Si5 1.91 5.50 17.75; Si14 2.00 3.37 16.86; Si17 0.04 6.63 16.90; Si18 3.82 6.64 16.95; B89 1.42 4.88 19.81; B90 0.67 5.93 21.23; H91 0.57 4.72 21.36; H92 1.32 6.14 20.10; H93 2.41 4.31 20.17; H94 0.51 4.24 19.27; H95 1.43 6.41 22.02; H96 -0.38 6.47 21.00", "the surface after the step": "Si5 1.90 5.54 17.87; Si14 2.00 3.43 16.88; Si17 0.06 6.63 16.91; Si18 3.79 6.63 16.96; B89 1.59 5.05 19.81; H92 1.30 6.04 20.44; H93 2.56 4.45 20.21; H94 0.64 4.30 19.58"}, "notes_on_the_results": {"doubts": ["Another proposed path, which might be lower, came to nothing in DFT. It reacted in another way first."]}, "run_times": ["relaxations with the learned potential PET-MAD and D3(BJ) (88 atoms): 55 s on 8 vCPUs (AMD EPYC).", "r²SCAN+rVV10 relaxation in our DFT code, with the learned potential PET-MAD choosing the steps, 9 runs (88 to 96 atoms): 64 to 707 s each on 16 vCPUs (AMD EPYC, Intel Xeon).", "r²SCAN+rVV10 single point in our DFT code, with a search for lower electronic states, 13 runs (88 to 96 atoms): 87 to 306 s each on 16 vCPUs (AMD EPYC).", "search for the step's paths with the learned potential PET-MAD and D3(BJ) (96 atoms): 1,589 s on 16 vCPUs (AMD EPYC).", "r²SCAN+rVV10 relaxation of a molecule in our DFT code, with the learned potential PET-MAD choosing the steps, 2 runs (4 to 8 atoms): 15 to 18 s each on 8 vCPUs (AMD EPYC).", "r²SCAN+rVV10 single point of a molecule in our DFT code, with a search for lower electronic states, 2 runs (4 to 8 atoms): 16 to 19 s each on 8 vCPUs (AMD EPYC).", "r²SCAN+rVV10 search for saddles and their ends in our DFT code, with the learned potential PET-MAD choosing the steps (96 atoms): 6,971 s on 16 vCPUs (AMD EPYC).", "search for the lowest product with the learned potential PET-MAD and D3(BJ) (96 atoms): 217 s on 16 vCPUs (AMD EPYC).", "rev-vdW-DF2 single point of a molecule in our DFT code, with a search for lower electronic states, 2 runs (4 to 8 atoms): 9 to 14 s each on 8 vCPUs (AMD EPYC, Intel Xeon).", "RPBE single point of a molecule in our DFT code, with a search for lower electronic states, 2 runs (4 to 8 atoms): 6 to 7 s each on 8 vCPUs (AMD EPYC, Intel Xeon).", "HSE06-D3(BJ) single point of a molecule in our DFT code, with a search for lower electronic states, 2 runs (4 to 8 atoms): 13 to 16 s each on 8 vCPUs (AMD EPYC, Intel Xeon).", "rev-vdW-DF2 single point in our DFT code, with a search for lower electronic states (88 atoms): 106 s on 16 vCPUs (AMD EPYC).", "RPBE single point in our DFT code, with a search for lower electronic states (88 atoms): 96 s on 16 vCPUs (AMD EPYC).", "HSE06-D3(BJ) single point in our DFT code, with a search for lower electronic states (88 atoms): 16 s on one H200.", "rev-vdW-DF2 single points on 3 structures in our DFT code, with a search for lower electronic states (96 atoms): 333 s on 16 vCPUs (AMD EPYC).", "RPBE single points on 3 structures in our DFT code, with a search for lower electronic states (96 atoms): 285 s on 16 vCPUs (AMD EPYC).", "HSE06-D3(BJ) single points on 3 structures in our DFT code, with a search for lower electronic states (96 atoms): 42 s on one H200.", "r²SCAN+rVV10 force constants by finite differences in our DFT code, 4 runs (88 to 96 atoms): 518 to 4,771 s each on 16 vCPUs (AMD EPYC).", "r²SCAN+rVV10 force constants by finite differences in our DFT code, 2 runs (4 to 8 atoms): 52 to 83 s each on 8 vCPUs (AMD EPYC, Intel Xeon)."]}